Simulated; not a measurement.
{"formula": "MgGeSe3", "space_group": "P2_1/m", "property": "orbital make-up of the electronic states", "method": {"name": "r²SCAN+rVV10, with Löwdin's projections of the states", "program": "our DFT code", "known_error": "In our tests on 61 crystals, our DFT code and VASP agreed within 0.05 eV on a centre and 1 point on a share nine times in ten, but another choice of orbitals often changes a share by 10 to 60% of itself, and typically moves a centre by 0.1 eV, or by 0.3 for an early metal's d and 0.7 for a metal's p."}, "notes": ["Our DFT code projects the states on free atoms' orbitals, made orthogonal by Löwdin's method, and our own script averages over energy, so counts and shares are approximate.", "A shell's centre is the mean energy of the middle 80% of its filled states, over all its element's atoms, and its marks are the means around their 10% and 90% points. Its count includes its share of the bonds, so a formally empty shell has one too.", "Energies are from the valence-band top, and states are counted down to −17 eV. A shell may have gaps between its marks, so its centre is a mean and needn't be a level. Weight in a distant band can pull a mark far out, and the centre too.", "The shares of the highest filled and the lowest empty state are means over any states that are degenerate with them. Those within 0.3 eV can differ, since a flatter band nearby can outweigh that state.", "The rest of the states lies in shells that aren't named, such as most elements' outer s, or in no orbital, as between the atoms. Most metals' empty p shells aren't projected on, so their neighbours' counts and shares take in part of that weight.", "These states are calculated without spin–orbit coupling, which would split Se 4p."], "caution": "The crystal's structure or ground state is in some doubt; see the notes after the results.", "structure": {"cell": {"a": 6.377, "b": 3.78, "c": 10.915, "beta": 99.06}, "sites": [["Mg", "2e", 0.0984, 0.25, 0.1711], ["Ge", "2e", 0.3198, 0.25, 0.7376], ["Se", "2e", 0.1869, 0.25, 0.9267], ["Se", "2e", 0.6673, 0.25, 0.7076], ["Se", "2e", 0.8654, 0.25, 0.3724]], "relaxed_in": "r²SCAN+rVV10", "starting_structure": "a calculated one from the Alexandria database"}, "values": {"filled_shells": {"Ge 4s": {"electrons_per_atom": 1.3, "centre_eV": -9.75, "lower_mark_eV": -14.3, "upper_mark_eV": -6.8}, "Ge 4p": {"electrons_per_atom": 2.2, "centre_eV": null, "lower_mark_eV": null, "upper_mark_eV": -2.5}, "Se 4p": {"electrons_per_atom": 4.7, "centre_eV": -2.37, "lower_mark_eV": -5.3, "upper_mark_eV": -0.7}}, "shares_within_0.3_eV_of_the_valence_band_top_percent": {"Se 4p": 97, "Ge 4p": 1, "the rest": 2}, "shares_within_0.3_eV_of_the_conduction_band_bottom_percent": {"Se 4p": 44, "Ge 4s": 28, "Ge 4p": 14, "the rest": 15}, "shares_of_the_highest_filled_state_percent": {"Se 4p": 98, "the rest": 2}, "shares_of_the_lowest_empty_state_percent": {"Se 4p": 44, "Ge 4s": 30, "Ge 4p": 8, "the rest": 18}}, "ground_state": {"method": "r²SCAN+rVV10", "program": "our DFT code", "energy_above_hull_meV_per_atom": 92, "magnetic_order": "none"}, "notes_on_the_results": {"notes": ["Part of Ge 4p lies far down, among the s bands, which pull its lower mark down to −12.9 eV, and can pull its centre too, which comes out at −5.78 eV, so neither is given as a value.", "The remaining notes are on the crystal's structure and ground state.", "At its size, the gap in r²SCAN+rVV10 is typically 20 to 40% too narrow, by our tests, and can be under half the real one."]}, "run_times": {"this_property": ["Our DFT code, r²SCAN+rVV10 single point with density of states (10 atoms, 120 k-points, 810-point k-mesh for the density of states): 27 s on 16 vCPUs (AMD EPYC)."]}}